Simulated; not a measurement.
{"material": "P6/mmm TiB₂(10-11) on P4/mmm TiAl(110)", "family": "joints between two conductors", "design": {"substrate": "TiAl", "film": "TiB2", "fit": 1}, "method": "One abrupt interface between two stoichiometric slabs in vacuum, at 0 K, with the film strained to the substrate. Indices are on the axes of each space group's standard setting. Each crystal was relaxed beforehand in r²SCAN+rVV10 in VASP. The learned potential PET-MAD ranked its faces and endings, and with D3 chose the arrangement, and but for magnetic metals and some other magnets set the film's thinning and inner displacements and each slab's far face, which DFT holds as they are. r²SCAN+rVV10 in our DFT code (PAW, 480 eV, dipole correction) relaxed up to 6 Å on each side of the interface, and the same atoms of each slab alone, for up to three pairs of endings. The values are those of the pair with the highest work of separation less the cost of its two cuts, which is the potential's less what the bare slabs gain in DFT.", "check_against_measurements": {"summary": "The works were compared with published values for 30 pairs. The 6 pairs of solid elements, whose values rest on estimated surface energies, were 0.27 J/m² off (root mean square), but the 24 of a metal on a carbide, nitride or boride, mostly measured as liquid drops and then raised by 28% (the median by which the solid metals' calculated surface energies exceed their liquids' measured surface tensions), were 1.3 J/m² too high on average, and their differences hardly beat predicting none (1.15 against 1.26 J/m²). The work functions of 41 faces, nearly all of elements, were 0.31 eV off, and 0.11 eV too low on average. Works between other compounds, and the distance, are unchecked. About a fifth of the library was added after this comparison: most of its magnets, ordered alloys and semimetals, every crystal of over 24 atoms, and those with Pr, Nd or a noble gas.", "properties": {"work of separation": {"bar": "missed, with an error in a change of 1.18 J/m², against a bar of 0.45 and 1.44 for predicting no change", "least_change_taken_as_resolved": "1.45 J/m²"}, "contact potential": {"bar": "missed, with an error in a change of 0.41 eV, against a bar of 0.30 and 0.82 for predicting no change", "least_change_taken_as_resolved": "0.45 eV"}}}, "warnings": ["Nothing tests how far the two crystals would react in time, or whether this interface could be grown. Other faces, endings or oxygen contents can give very different values."], "substrate": {"formula": "TiAl", "space_group": "P4/mmm", "lattice_lengths_A": [2.806, 2.806, 4.061], "face": "(110)", "cells_in_the_ending": 1, "outer_planes_before_relaxing": "TiAl, TiAl at 2.0 Å", "on_the_relaxed_bare_face": "each element's outermost atom lies at a depth of 0.0 Å for Al and 0.0 Å for Ti", "bare_work_function_eV": 4.19}, "film": {"formula": "TiB2", "space_group": "P6/mmm", "lattice_lengths_A": [3.026, 3.026, 3.219], "face": "(10-11)", "cells_in_the_ending": 1, "outer_planes_before_relaxing": "B, Ti at 0.3 Å, B at 0.7 Å, B at 2.0 Å", "on_the_relaxed_bare_face": "each element's outermost atom lies at a depth of 0.0 Å for B and 0.3 Å for Ti", "note": "The lattice lengths are the unstrained crystal's, and the bare levels the strained film's.", "bare_work_function_eV": 4.61}, "fit": "9 cells of TiB₂(10-11) on 7 of TiAl(110), with [1-210] along [1-1-2], in 112.8 Å² and 246 atoms; the film is strained by +0.3% and −0.5% in the plane and +0.2% along its normal", "values": {"work_of_separation_J_per_m2": 3.75, "shortest_distance_across_A": 2.15, "contact_potential_eV": 0.42}, "standard_errors": {}, "definitions": {"work_of_separation_J_per_m2": "The energy to part the interface into two relaxed slabs, with the film still strained.", "shortest_distance_across_A": "The shortest distance between an atom of the substrate and one of the film.", "contact_potential_eV": "The film's work function less the substrate's, on the bare faces that join."}, "search": ["the learned potential PET-MAD, with D3's dispersion, relaxed 32 placings, and has a work of separation of 4.33 J/m² for this one", "TiAl ends, before relaxing and in one cell of its face, in TiAl, TiAl at 2.0 Å", "TiB₂ ends, before relaxing and in one cell of its face, in B, Ti at 0.3 Å, B at 0.7 Å, B at 2.0 Å", "TiAl's (110) is (100) on the fcc-like axes that are often used for it"], "other_endings": [], "bonding": "shortest distance across 2.15 Å (B–Ti, the film's atom first); contacts within 1.17 times their covalent radii and 0.7 Å of both atoms' shortest: B–Ti 16.8 per nm² at 2.15–2.85 Å, B–Al 5.3 per nm² at 2.16–2.40 Å, Ti–Ti 8.9 per nm² at 2.64–3.00 Å, Ti–Al 8.0 per nm² at 2.67–3.01 Å", "structure": {"cell_A": [[3.969, 8.123, 0.0], [-11.906, 4.061, 0.0], [0.0, 0.0, 35.84]], "symbols": "Ti Al Ti Al Ti Al Ti Al Ti Al Ti Al Ti Al Ti Al Ti Al Ti Al Ti Al Ti Al Ti Al Ti Al Ti Al Ti Al Ti Al Ti Al Ti Al Ti Al Ti Al Ti Al Ti Al Ti Al Ti Al Ti Al Ti Al Ti Al Ti Al Ti Al Ti Al Ti Al Ti Al Ti Al Ti Al Ti Al Ti Al Ti Al Ti Al Ti Al Ti Al Ti Al B Ti B B Ti B B Ti B B Ti B B Ti B B Ti B B Ti B B Ti B B Ti B B Ti B B Ti B B Ti B B Ti B B Ti B B Ti B B Ti B B Ti B B Ti B B Ti B B Ti B B Ti B B Ti B B Ti B B Ti B B Ti B B Ti B B Ti B B Ti B B Ti B B Ti B B Ti B B Ti B B Ti B B Ti B B Ti B B Ti B B Ti B B Ti B B Ti B B Ti B B Ti B B Ti B B Ti B B Ti B B Ti B B Ti B B Ti B B Ti B B Ti B B Ti B B Ti B B Ti B B Ti B B Ti B", "substrate_atoms": 84, "positions_from_the_learned_potential_A": [[-5.96, 4.06, 6.72], [-3.97, 6.09, 6.72], [-7.94, 4.06, 8.69], [-5.95, 6.09, 8.65], [-5.95, 4.06, 10.66], [-7.94, 6.09, 10.65], [-7.92, 4.05, 12.62], [-5.94, 6.08, 12.64], [-5.97, 4.0, 14.64], [-7.95, 6.12, 14.53], [-8.17, 4.41, 16.71], [-5.97, 6.14, 16.41], [-5.96, 8.12, 6.72], [-3.97, 10.15, 6.72], [-7.94, 8.12, 8.69], [-5.95, 10.15, 8.65], [-5.95, 8.12, 10.66], [-7.94, 10.15, 10.65], [-7.91, 8.13, 12.58], [-5.93, 10.15, 12.6], [-5.92, 8.17, 14.56], [-7.86, 10.14, 14.54], [-7.93, 7.91, 16.63], [-6.07, 10.2, 16.74], [-1.99, 4.06, 6.72], [-0.0, 6.09, 6.72], [-3.97, 4.06, 8.69], [-1.98, 6.09, 8.65], [-1.98, 4.06, 10.66], [-3.97, 6.09, 10.65], [-3.99, 4.03, 12.63], [-2.0, 6.09, 12.63], [-2.04, 4.02, 14.57], [-3.98, 6.07, 14.58], [-4.04, 4.24, 16.73], [-1.9, 6.09, 16.44], [-1.99, 8.12, 6.72], [-3.97, 2.03, 6.72], [-3.97, 8.12, 8.69], [-1.98, 10.15, 8.65], [-1.98, 8.12, 10.66], [-3.97, 10.15, 10.65], [-3.96, 8.14, 12.63], [-1.99, 10.14, 12.66], [-1.98, 8.15, 14.64], [-3.97, 10.16, 14.74], [-3.94, 7.88, 16.67], [-2.12, 10.05, 16.82], [-9.93, 4.06, 6.72], [-7.94, 6.09, 6.72], [-7.94, 12.18, 8.69], [-9.92, 6.09, 8.65], [-9.92, 4.06, 10.66], [-0.0, 2.03, 10.65], [-11.9, 4.07, 12.59], [-9.92, 6.11, 12.61], [-9.89, 4.05, 14.53], [-0.04, 2.09, 14.5], [-11.78, 4.19, 16.35], [-10.08, 6.29, 16.37], [1.98, 4.06, 6.72], [-7.94, 10.15, 6.72], [0.0, 4.06, 8.69], [1.98, 6.09, 8.65], [1.98, 4.06, 10.66], [-0.0, 6.09, 10.65], [-0.03, 4.07, 12.58], [1.99, 6.1, 12.58], [1.99, 4.14, 14.49], [-0.02, 6.04, 14.53], [-0.19, 4.04, 16.65], [2.32, 6.02, 16.47], [1.98, 8.12, 6.72], [-0.0, 2.03, 6.72], [0.0, 8.12, 8.69], [-1.98, 2.03, 8.65], [1.98, 8.12, 10.66], [-3.97, 2.03, 10.65], [-0.02, 8.14, 12.63], [-2.01, 2.02, 12.61], [2.0, 8.1, 14.55], [-3.98, 2.0, 14.78], [0.26, 7.75, 16.62], [-2.01, 1.82, 16.74], [0.16, 5.54, 29.12], [1.03, 3.45, 28.82], [-1.06, 4.46, 28.66], [-2.05, 4.93, 27.18], [0.23, 5.5, 26.82], [-1.89, 6.53, 26.51], [0.21, 3.84, 25.13], [-1.92, 4.87, 24.81], [0.37, 5.44, 24.47], [-0.63, 5.92, 23.12], [0.34, 3.79, 22.77], [-1.79, 4.81, 22.45], [1.63, 4.84, 21.07], [-0.5, 5.87, 20.72], [0.47, 3.72, 20.4], [-0.52, 4.22, 19.0], [1.74, 4.74, 18.74], [-0.4, 5.84, 18.29], [-2.92, 8.7, 29.12], [-2.06, 6.61, 28.82], [-4.15, 7.62, 28.66], [-5.13, 8.09, 27.18], [-2.85, 8.66, 26.82], [-4.98, 9.69, 26.51], [-2.88, 7.0, 25.13], [-5.0, 8.03, 24.81], [-2.72, 8.6, 24.47], [-3.71, 9.08, 23.12], [-2.75, 6.95, 22.78], [-4.88, 7.97, 22.45], [-1.47, 8.0, 21.11], [-3.59, 9.02, 20.77], [-2.63, 6.89, 20.44], [-3.63, 7.37, 19.05], [-1.37, 7.94, 18.78], [-3.44, 8.98, 18.49], [-1.16, 2.83, 29.12], [-0.29, 0.74, 28.82], [-2.39, 1.75, 28.66], [-3.37, 2.22, 27.18], [-1.09, 2.8, 26.82], [-3.21, 3.82, 26.51], [-1.11, 1.14, 25.13], [-3.24, 2.16, 24.81], [-0.95, 2.73, 24.47], [-1.95, 3.21, 23.12], [-0.98, 1.08, 22.78], [-3.11, 2.1, 22.46], [0.31, 2.13, 21.08], [-1.81, 3.17, 20.76], [-0.85, 1.03, 20.43], [-1.88, 1.55, 19.11], [0.4, 2.04, 18.72], [-1.74, 3.16, 18.41], [-4.25, 5.99, 29.12], [-3.38, 3.9, 28.82], [-5.47, 4.91, 28.66], [-6.45, 5.38, 27.18], [-4.18, 5.96, 26.82], [-6.3, 6.98, 26.51], [-4.2, 4.3, 25.13], [-6.33, 5.32, 24.81], [-4.04, 5.89, 24.47], [-5.04, 6.37, 23.12], [-4.07, 4.24, 22.79], [-6.2, 5.26, 22.46], [-2.79, 5.29, 21.12], [-4.91, 6.31, 20.74], [-3.95, 4.18, 20.44], [-4.9, 4.64, 18.99], [-2.64, 5.25, 18.84], [-4.73, 6.22, 18.32], [-7.33, 9.15, 29.12], [-6.47, 7.06, 28.82], [-8.56, 8.07, 28.66], [-9.54, 8.54, 27.18], [-7.26, 9.11, 26.82], [2.52, 6.08, 26.51], [-7.29, 7.45, 25.13], [-9.41, 8.48, 24.81], [-7.13, 9.05, 24.47], [-8.12, 9.53, 23.12], [-7.16, 7.39, 22.78], [-9.28, 8.42, 22.44], [-5.88, 8.44, 21.1], [-8.0, 9.47, 20.71], [-7.04, 7.34, 20.43], [-8.03, 7.81, 19.0], [-5.75, 8.34, 18.76], [-7.88, 9.43, 18.32], [1.49, 8.25, 29.12], [2.35, 6.16, 28.82], [0.26, 7.17, 28.66], [-0.72, 7.64, 27.18], [1.56, 8.21, 26.82], [-0.57, 9.24, 26.51], [1.53, 6.55, 25.13], [-0.59, 7.58, 24.81], [1.69, 8.15, 24.47], [0.7, 8.63, 23.12], [1.66, 6.49, 22.77], [-0.47, 7.51, 22.45], [2.94, 7.54, 21.08], [0.82, 8.57, 20.77], [1.78, 6.44, 20.38], [0.77, 6.95, 18.98], [3.06, 7.53, 18.74], [0.92, 8.59, 18.51], [-5.57, 3.28, 29.12], [-0.74, 9.32, 28.82], [-2.83, 10.33, 28.66], [-7.78, 2.67, 27.18], [-5.5, 3.25, 26.82], [-7.62, 4.27, 26.51], [-1.55, 9.71, 25.13], [-7.65, 2.61, 24.81], [-5.36, 3.18, 24.47], [-6.36, 3.66, 23.12], [-1.43, 9.65, 22.79], [-3.56, 10.68, 22.46], [-4.1, 2.59, 21.12], [-6.22, 3.61, 20.76], [-1.3, 9.6, 20.47], [-2.28, 10.09, 19.1], [-3.99, 2.49, 18.82], [-6.11, 3.57, 18.31], [-8.66, 6.44, 29.12], [-7.79, 4.35, 28.82], [-9.88, 5.36, 28.66], [-10.86, 5.83, 27.18], [-8.58, 6.41, 26.82], [1.2, 3.37, 26.51], [-8.61, 4.75, 25.13], [-10.74, 5.77, 24.81], [-8.45, 6.34, 24.47], [-9.45, 6.82, 23.12], [-8.49, 4.69, 22.78], [-10.6, 5.71, 22.44], [-7.2, 5.74, 21.11], [-9.31, 6.75, 20.72], [-8.36, 4.61, 20.43], [-9.29, 5.05, 18.97], [-7.02, 5.67, 18.83], [-9.11, 6.64, 18.32], [-9.98, 3.73, 29.12], [-5.14, 9.77, 28.82], [-7.24, 10.78, 28.66], [-8.22, 11.25, 27.18], [-9.91, 3.7, 26.82], [-0.13, 0.66, 26.51], [-5.96, 10.16, 25.13], [-8.09, 11.19, 24.81], [-9.77, 3.64, 24.47], [-10.77, 4.11, 23.12], [-5.84, 10.1, 22.78], [-7.96, 11.12, 22.44], [-8.52, 3.03, 21.12], [-10.63, 4.05, 20.71], [-5.73, 10.03, 20.44], [-6.69, 10.51, 19.02], [-8.35, 2.9, 18.84], [-10.44, 3.96, 18.26]], "relaxed_positions_A": [[-5.96, 4.06, 6.72], [-3.97, 6.09, 6.72], [-7.94, 4.06, 8.69], [-5.95, 6.09, 8.65], [-5.95, 4.06, 10.66], [-7.94, 6.09, 10.65], [-7.92, 4.04, 12.62], [-5.95, 6.09, 12.66], [-5.96, 3.99, 14.63], [-7.95, 6.13, 14.55], [-8.18, 4.41, 16.73], [-5.96, 6.13, 16.44], [-5.96, 8.12, 6.72], [-3.97, 10.15, 6.72], [-7.94, 8.12, 8.69], [-5.95, 10.15, 8.65], [-5.95, 8.12, 10.66], [-7.94, 10.15, 10.65], [-7.91, 8.14, 12.57], [-5.93, 10.15, 12.62], [-5.93, 8.19, 14.6], [-7.87, 10.15, 14.56], [-7.93, 7.88, 16.68], [-6.05, 10.2, 16.75], [-1.99, 4.06, 6.72], [-0.0, 6.09, 6.72], [-3.97, 4.06, 8.69], [-1.98, 6.09, 8.65], [-1.98, 4.06, 10.66], [-3.97, 6.09, 10.65], [-4.0, 4.03, 12.62], [-2.0, 6.1, 12.64], [-2.03, 4.05, 14.56], [-3.98, 6.09, 14.58], [-4.03, 4.21, 16.75], [-1.89, 6.11, 16.48], [-1.99, 8.12, 6.72], [-3.97, 2.03, 6.72], [-3.97, 8.12, 8.69], [-1.98, 10.15, 8.65], [-1.98, 8.12, 10.66], [-3.97, 10.15, 10.65], [-3.96, 8.15, 12.62], [-1.99, 10.14, 12.67], [-1.98, 8.14, 14.67], [-3.97, 10.16, 14.77], [-3.93, 7.89, 16.71], [-2.05, 10.05, 16.83], [-9.93, 4.06, 6.72], [-7.94, 6.09, 6.72], [-7.94, 12.18, 8.69], [-9.92, 6.09, 8.65], [-9.92, 4.06, 10.66], [-0.0, 2.03, 10.65], [-11.9, 4.07, 12.58], [-9.91, 6.11, 12.62], [-9.9, 4.02, 14.54], [-0.03, 2.11, 14.51], [-11.79, 4.26, 16.4], [-10.07, 6.31, 16.38], [1.98, 4.06, 6.72], [-7.94, 10.15, 6.72], [0.0, 4.06, 8.69], [1.98, 6.09, 8.65], [1.98, 4.06, 10.66], [-0.0, 6.09, 10.65], [-0.02, 4.07, 12.58], [1.99, 6.1, 12.58], [2.01, 4.17, 14.51], [-0.01, 6.06, 14.54], [-0.2, 4.03, 16.68], [2.34, 6.03, 16.52], [1.98, 8.12, 6.72], [-0.0, 2.03, 6.72], [0.0, 8.12, 8.69], [-1.98, 2.03, 8.65], [1.98, 8.12, 10.66], [-3.97, 2.03, 10.65], [-0.02, 8.13, 12.62], [-2.01, 2.03, 12.63], [2.01, 8.07, 14.58], [-3.98, 2.01, 14.75], [0.26, 7.78, 16.66], [-2.06, 1.9, 16.7], [0.16, 5.52, 29.18], [1.02, 3.43, 28.87], [-1.07, 4.44, 28.71], [-2.05, 4.91, 27.23], [0.23, 5.48, 26.87], [-1.9, 6.51, 26.57], [0.2, 3.82, 25.19], [-1.93, 4.85, 24.87], [0.36, 5.42, 24.53], [-0.64, 5.9, 23.17], [0.33, 3.77, 22.82], [-1.79, 4.79, 22.5], [1.62, 4.81, 21.12], [-0.5, 5.84, 20.77], [0.46, 3.7, 20.44], [-0.52, 4.2, 19.03], [1.75, 4.72, 18.79], [-0.4, 5.81, 18.33], [-2.93, 8.68, 29.18], [-2.07, 6.59, 28.87], [-4.16, 7.6, 28.71], [-5.14, 8.07, 27.23], [-2.86, 8.64, 26.87], [-4.99, 9.67, 26.57], [-2.89, 6.98, 25.19], [-5.01, 8.01, 24.87], [-2.73, 8.58, 24.53], [-3.72, 9.06, 23.17], [-2.76, 6.92, 22.84], [-4.89, 7.94, 22.51], [-1.47, 7.97, 21.15], [-3.6, 8.99, 20.82], [-2.63, 6.87, 20.48], [-3.63, 7.34, 19.08], [-1.37, 7.93, 18.83], [-3.45, 8.96, 18.54], [-1.17, 2.81, 29.18], [-0.3, 0.72, 28.87], [-2.4, 1.73, 28.71], [-3.38, 2.2, 27.23], [-1.1, 2.78, 26.87], [-3.22, 3.8, 26.57], [-1.12, 1.12, 25.19], [-3.25, 2.14, 24.87], [-0.96, 2.71, 24.53], [-1.96, 3.19, 23.17], [-0.99, 1.06, 22.83], [-3.12, 2.08, 22.51], [0.31, 2.1, 21.13], [-1.82, 3.14, 20.79], [-0.85, 1.0, 20.47], [-1.86, 1.51, 19.11], [0.42, 2.01, 18.78], [-1.73, 3.12, 18.44], [-4.25, 5.97, 29.18], [-3.39, 3.88, 28.87], [-5.48, 4.89, 28.71], [-6.46, 5.36, 27.23], [-4.18, 5.94, 26.87], [-6.31, 6.96, 26.57], [-4.21, 4.28, 25.19], [-6.34, 5.3, 24.87], [-4.05, 5.87, 24.53], [-5.05, 6.35, 23.17], [-4.08, 4.22, 22.84], [-6.21, 5.24, 22.51], [-2.79, 5.27, 21.16], [-4.91, 6.28, 20.79], [-3.95, 4.15, 20.48], [-4.9, 4.61, 19.03], [-2.64, 5.22, 18.88], [-4.73, 6.2, 18.36], [-7.34, 9.13, 29.18], [-6.48, 7.04, 28.87], [-8.57, 8.05, 28.71], [-9.55, 8.52, 27.23], [-7.27, 9.09, 26.87], [2.51, 6.06, 26.57], [-7.3, 7.43, 25.19], [-9.42, 8.46, 24.87], [-7.14, 9.03, 24.53], [-8.13, 9.51, 23.17], [-7.17, 7.37, 22.83], [-9.29, 8.4, 22.49], [-5.88, 8.42, 21.15], [-8.0, 9.44, 20.76], [-7.04, 7.31, 20.47], [-8.02, 7.77, 19.05], [-5.76, 8.33, 18.82], [-7.88, 9.38, 18.39], [1.48, 8.23, 29.18], [2.34, 6.14, 28.87], [0.25, 7.15, 28.71], [-0.73, 7.62, 27.23], [1.55, 8.19, 26.87], [-0.58, 9.22, 26.57], [1.52, 6.53, 25.19], [-0.6, 7.56, 24.87], [1.68, 8.13, 24.53], [0.69, 8.61, 23.17], [1.65, 6.47, 22.82], [-0.47, 7.49, 22.51], [2.94, 7.52, 21.12], [0.82, 8.55, 20.81], [1.78, 6.41, 20.43], [0.77, 6.92, 19.01], [3.06, 7.48, 18.8], [0.92, 8.56, 18.55], [-5.58, 3.26, 29.18], [-0.74, 9.3, 28.87], [-2.84, 10.31, 28.71], [-7.79, 2.65, 27.23], [-5.51, 3.23, 26.87], [-7.63, 4.25, 26.57], [-1.56, 9.69, 25.19], [-7.66, 2.59, 24.87], [-5.37, 3.16, 24.53], [-6.37, 3.64, 23.17], [-1.44, 9.63, 22.85], [-3.56, 10.66, 22.51], [-4.11, 2.56, 21.16], [-6.22, 3.58, 20.8], [-1.3, 9.57, 20.51], [-2.29, 10.06, 19.13], [-4.0, 2.46, 18.86], [-6.11, 3.53, 18.38], [-8.66, 6.42, 29.18], [-7.8, 4.33, 28.87], [-9.89, 5.34, 28.71], [-10.87, 5.81, 27.23], [-8.59, 6.39, 26.87], [1.19, 3.35, 26.57], [-8.62, 4.73, 25.19], [-10.74, 5.75, 24.87], [-8.46, 6.32, 24.53], [-9.46, 6.8, 23.17], [-8.49, 4.67, 22.84], [-10.61, 5.69, 22.49], [-7.2, 5.71, 21.16], [-9.31, 6.72, 20.76], [-8.35, 4.59, 20.47], [-9.29, 5.02, 19.01], [-7.03, 5.65, 18.88], [-9.11, 6.62, 18.36], [-9.99, 3.71, 29.18], [-5.15, 9.75, 28.87], [-7.25, 10.76, 28.71], [-8.23, 11.23, 27.23], [-9.92, 3.68, 26.87], [-0.14, 0.64, 26.57], [-5.97, 10.14, 25.19], [-8.1, 11.17, 24.87], [-9.78, 3.62, 24.53], [-10.78, 4.09, 23.17], [-5.85, 10.08, 22.84], [-7.97, 11.1, 22.49], [-8.52, 3.0, 21.16], [-10.63, 4.02, 20.75], [-5.72, 10.01, 20.48], [-6.69, 10.48, 19.06], [-8.36, 2.88, 18.88], [-10.48, 3.94, 18.34]], "largest_force_eV_per_A": 0.027}, "run_times": ["structure search with the learned potential PET-MAD and D3 (246 atoms): 351 s on 16 vCPUs (AMD EPYC).", "r²SCAN+rVV10 relaxation of a slab in our DFT code, 3 runs (84 to 246 atoms): 52 to 410 s each on 16 vCPUs (Intel Xeon).", "r²SCAN+rVV10 single point of a slab in our DFT code (246 atoms): 295 s on 60 vCPUs (Intel Xeon).", "r²SCAN+rVV10 single point of a slab in our DFT code, 2 runs (84 to 162 atoms): 153 to 199 s each on 16 vCPUs (Intel Xeon)."]}